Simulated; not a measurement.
{"formula": "Zn2PbAs2", "space_group": "P-3m1", "property": "electric field gradients and quadrupole couplings", "method": {"name": "r²SCAN", "program": "dft", "known_error": "In our tests on 74 crystals, 83 quadrupole couplings of various elements lay typically 10% from the measured ones, and within 25% four times in five, though small ones can be far off."}, "notes": ["The gradients are for atoms at rest. Vzz is the tensor's principal value of largest size. A coupling is the size of eQVzz/h, for the isotope's tabulated quadrupole moment Q (Stone, IAEA, INDC(NDS)-0833, 2021).", "Spin–orbit coupling is left out, which can move the gradients at and beside Pb. In our tests it moved some heavy elements' by next to nothing, and Bi's in Bi₂Se₃ by over half.", "We haven't compared a gradient at Pb with measurement, so the known error doesn't cover it."], "caution": "Some of these results are doubtful; see the notes after them.", "values": {"sites": {"Zn": {"Vzz_1e21_V_per_m2": 1.76, "asymmetry": 0.0, "isotope": "67Zn", "quadrupole_coupling_size_MHz": 5.18, "highest_NQR_line_MHz": 1.55}, "Pb": {"Vzz_1e21_V_per_m2": 3.94, "asymmetry": 0.0}, "As": {"Vzz_1e21_V_per_m2": 1.24, "asymmetry": 0.0, "Vzz_axis": "along c (towards a neighbouring Zn)", "isotope": "75As", "quadrupole_coupling_size_MHz": 9.32, "highest_NQR_line_MHz": 4.66}}}, "structure": {"cell": {"a": 4.202, "c": 7.241}, "sites": [["Zn", "2d", "1/3", "2/3", 0.3709], ["Pb", "1a", 0, 0, 0], ["As", "2d", "1/3", "2/3", 0.7314]], "relaxed_in": "r²SCAN", "starting_structure": "a guess, made by putting other elements into another crystal's structure, and relaxing or resizing it with learned potentials"}, "ground_state": {"method": "r²SCAN", "program": "dft", "energy_above_hull_meV_per_atom": 0, "magnetic_order": "none"}, "notes_on_the_results": {"notes": ["By Löwdin's projections, As's p orbital along the axis of Vzz holds 1.44 electrons, and the two across it 1.47 each on average. These counts move charge from anions to cations, so they compare only between sites with like neighbours, and to about 0.03 electron. In our tests an imbalance of under 0.2 electron followed the gradient poorly.", "At Zn and Pb, a coarser mesh of k-points may change the gradient by up to a quarter, or by 0.04 × 10²¹ V/m² where it is small.", "The remaining notes are on the crystal's structure and ground state.", "Spin–orbit coupling takes the ground state's density of states at the Fermi level from 0.05 to 0.09 per eV per atom."]}, "run_times": {"this_property": ["r²SCAN single point with electric field gradients (5 atoms, 4,356 k-points): 16 s on 16 vCPUs (Intel Xeon).", "r²SCAN single point with electric field gradients (5 atoms, 2,025 k-points): 27 s on 4 vCPUs (Intel Xeon).", "r²SCAN single point (5 atoms, 972 k-points): 20 s on 4 vCPUs (Intel Xeon).", "Together these used 7.4 vCPU-minutes."]}}